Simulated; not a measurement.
{"formula": "Sc2NiCuGa4", "space_group": "Amm2", "property": "surface energy and work function", "of": {"face": "(1 0 2)", "terminations": ["Sc, with Ga at 0.70 Å beneath it as cut", "Sc, with Ga at 0.74 Å beneath it as cut"]}, "method": {"name": "r²SCAN on a slab", "program": "dft", "known_error": "In our r²SCAN tests, work functions were 0.2 eV too low on average and up to 0.7 (37 faces of 16 crystals), and five elements' mean surface energies within 21% of measurement; compounds' are untested."}, "notes": ["The slab has no spin, so any moment that Ni would take up at the face is left out.", "The surface stress is rough: in our test on one face of a metal, it went from 0.8 to 1.9 N/m with the mesh and the thickness.", "The cut breaks 24.7 Sc–Ga (2.83 to 3.04 Å), 6.2 Sc–Cu (2.90 Å), 6.2 Sc–Ni (2.92 Å), 3.1 Cu–Ga (2.47 Å), 3.1 Ga–Ga (2.64 Å), 3.1 Ni–Ga (2.44 Å) and 3.1 Sc–Sc (3.52 Å) bonds per nm², for the two new faces together.", "The slab's two sides differ, so its energy and stress are their means, and any pair of numbers is in the order of the terminations.", "The slab is bare and stoichiometric. A learned potential (PET-OMat) chose its cut and starting positions, from which r²SCAN relaxed it, with its middle held. A reconstruction may have been missed, and no other thickness was tried."], "structure": {"cell": {"a": 6.37, "b": 4.07, "c": 9.568}, "sites": [["Sc", "2a", 0, 0, 0], ["Sc", "2b", 0.5, 0, 0.156], ["Ni", "2a", 0, 0, 0.2816], ["Cu", "2b", 0.5, 0, 0.8714], ["Ga", "4c", 0.1973, 0, 0.7103], ["Ga", "4c", 0.2972, 0, 0.4425]], "relaxed_in": "r²SCAN", "starting_structure": "a calculated one from the Open Quantum Materials Database", "slab": {"atoms": 24, "thickness_A": 11.5, "surface_cell": {"a": 4.07, "b": 8.22, "gamma": 75.7}}}, "values": {"mean_surface_energy_J_per_m2": 1.48, "work_function_eV": [3.88, 3.82], "mean_tensile_surface_stress_averaged_over_directions_N_per_m": 2.1, "outer_atoms_move_out_from_slab_middle_A": [{"Sc": -0.19}, {"Sc": -0.15}]}, "ground_state": {"method": "r²SCAN", "program": "dft", "energy_above_hull_meV_per_atom": 0, "magnetic_order": "none"}, "notes_on_the_results": {"notes": ["Another cut of this face gives 1.58 J/m², as the mean of its two sides."]}, "run_times": {"this_property": ["The learned potential PET-OMat, first guess at the structure, which DFT may not use (8 atoms): 7 s on 4 vCPUs (AMD EPYC).", "The learned potential PET-OMat, screening and relaxations of candidate slabs, 3 runs (at most 112 atoms): from 39 s (1 face) to 3.4 min (13 faces) on 16 vCPUs (AMD EPYC), summing to 4.7 min.", "r²SCAN relaxation in a fixed cell, 6 runs (cell with vacuum): from 19 s (24 atoms, 54 k-points, 5 steps) to 2.6 min (48 atoms, 27 k-points, 5 steps) on 16 vCPUs, summing to 6.8 min.", "r²SCAN single point, 11 runs: from 21 s (8 atoms, 2,156 k-points) to 3.4 min (48 atoms, 56 k-points, cell with vacuum) on 16 vCPUs (Intel Xeon), summing to 18 min.", "Together these used 7.8 vCPU-hours.", "These runs were for 6 cuts of its faces together."]}}